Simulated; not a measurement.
{"formula": "C11H15ClN4", "space_group": "P2_1", "property": "spin–orbit splittings at the band edges", "method": {"name": "r²SCAN with spin–orbit coupling", "program": "dft", "known_error": "In our tests on 11 semiconductors with no atom heavier than tellurium, r²SCAN's split-off energies were typically 5% under the measured ones (in Carrier and Wei, arXiv:cond-mat/0403409), while its gaps are usually too narrow, and its spin splittings have had only one test against measurement (Sakano et al., arXiv:1205.3005)."}, "notes": ["The bands, and so the gap, were made self-consistent with spin–orbit coupling, with no atom moved.", "Coordinates of k are in the reciprocal axes of the conventional cell.", "The remaining notes are on the crystal's structure and ground state.", "In a crystal of molecules, the gap in r²SCAN+rVV10 was typically 35 to 45% narrower than by G₀W₀ in our tests."], "values": {"r²SCAN_gap_without_the_coupling_eV": 4.43, "r²SCAN_gap_with_the_coupling_eV": 4.41, "valence_top_at": "near k = (0.5, 0.08, −0.33)", "conduction_bottom_at": "near k = (0.5, 0.08, 0)", "valence_spin_splitting_meV": 3, "valence_spin_splitting_coefficient_α_eV_Å": "under 0.05", "conduction_spin_splitting_meV": 0, "conduction_spin_splitting_coefficient_α_eV_Å": "under 0.05"}, "structure": {"cell": {"a": 5.146, "b": 11.318, "c": 10.232, "beta": 98.73}, "sites": [["C", "2a", -0.0082, 0, 0.3758], ["C", "2a", 0.0128, 0.5546, 0.1697], ["C", "2a", 0.0106, 0.8478, 0.9255], ["C", "2a", 0.0505, 0.4396, 0.8595], ["C", "2a", 0.0368, 0.1327, 0.3737], ["C", "2a", 0.1086, 0.1376, 0.7505], ["C", "2a", 0.1304, 0.9354, 0.8391], ["C", "2a", 0.3043, 0.8289, 0.1443], ["C", "2a", 0.3012, 0.8711, 0.2685], ["C", "2a", 0.331, 0.1621, 0.3909], ["C", "2a", 0.3796, 0.2881, 0.3974], ["H", "2a", -0.0048, 0.0934, 0.9288], ["H", "2a", 0.0494, 0.6716, 0.5451], ["H", "2a", 0.0658, 0.669, 0.719], ["H", "2a", 0.0845, 0.7594, 0.9106], ["H", "2a", 0.0988, 0.9602, 0.4652], ["H", "2a", 0.1191, 0.8973, 0.7404], ["H", "2a", 0.2034, 0.3453, 0.0967], ["H", "2a", 0.2163, 0.4807, 0.6273], ["H", "2a", 0.2192, 0.5438, 0.2136], ["H", "2a", 0.2311, 0.4884, 0.8925], ["H", "2a", 0.338, 0.9488, 0.8778], ["H", "2a", 0.4164, 0.1289, 0.3057], ["H", "2a", 0.4323, 0.1222, 0.4822], ["H", "2a", 0.4363, 0.7698, 0.1035], ["H", "2a", 0.4316, 0.8555, 0.3592], ["N", "2a", 0.0828, 0.8722, 0.0668], ["N", "2a", 0.0796, 0.9397, 0.2637], ["N", "2a", 0.2077, 0.2017, 0.6853], ["N", "2a", 0.4176, 0.3888, 0.4025], ["Cl", "2a", 0.4725, 0.1365, 0.075]], "relaxed_in": "r²SCAN+rVV10", "starting_structure": "a measured one from the Crystallography Open Database"}, "ground_state": {"method": "r²SCAN+rVV10", "program": "dft", "energy_above_hull_meV_per_atom": 210, "magnetic_order": "none"}, "notes_on_the_results": {"notes": ["Without the coupling, neither edge is a threefold level that lies clear of the other bands, so no split-off energy is given.", "Spins at the valence edge: the band's two branches lie 3.0 meV apart. The edge lies 0.113 Å⁻¹ from the zone-boundary point k = (0.5, 0, −0.5), where time reversal makes them meet, and under 1 meV higher than the band there. Near that point they have no splitting that is linear in k, or one with a coefficient under 0.05 eV Å. The fit gives about 0.033, which is too small to be resolved here.", "Spins at the conduction edge: the band's two branches lie within 1 meV of each other. Near the zone-boundary point k = (0.5, 0, 0) they have no splitting that is linear in k, or one with a coefficient under 0.05 eV Å.", "The remaining notes are on the crystal's structure and ground state.", "Its volume ends 7% smaller than in the measured structure from which it began. The calculation leaves out thermal and zero-point expansion."]}, "run_times": {"this_property": ["r²SCAN single point, 2 runs (62 atoms): 13 s (72 k-points) and 20 s (20 k-points) on 16 vCPUs.", "r²SCAN single point with band energies, 2 runs (62 atoms, 20 k-points): 29 s (bands at 11 k-points) and 32 s (bands at 55 k-points) on 16 vCPUs (Intel Xeon).", "r²SCAN+SOC single point with band energies (62 atoms, 20 k-points, with a search for the band edges over many further k-points): 86 s on 16 vCPUs (AMD EPYC).", "Together these used 48 vCPU-minutes."]}}